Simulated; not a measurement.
{"formula": "KFe2S3", "space_group": "Cmcm", "property": "orbital make-up of the electronic states", "method": {"name": "r²SCAN, with Löwdin's projections of the states", "program": "our DFT code", "known_error": "In our tests on 61 crystals, our DFT code and VASP agreed within 0.05 eV on a centre and 1 point on a share nine times in ten, but another choice of orbitals often changes a share by 10 to 60% of itself, and typically moves a centre by 0.1 eV, or by 0.3 for an early metal's d and 0.7 for a metal's p."}, "notes": ["Our DFT code projects the states on free atoms' orbitals, made orthogonal by Löwdin's method, and our own script averages over energy, so counts and shares are approximate.", "A shell's centre is the mean energy of the middle 80% of its filled states, over all its element's atoms, and its marks are the means around their 10% and 90% points. Its count includes its share of the bonds, so a formally empty shell has one too.", "Energies are from the valence-band top, and states are counted down to −12 eV, or −17 for K 3p and S 3p. A shell may have gaps between its marks, so its centre is a mean and needn't be a level. Weight in a distant band can pull a mark far out, and the centre too.", "The shares of the highest filled and the lowest empty state are means over any states that are degenerate with them. Those within 0.3 eV can differ, since a flatter band nearby can outweigh that state.", "The rest of the states lies in shells that aren't named, such as most elements' outer s, or in no orbital, as between the atoms. Most metals' empty p shells aren't projected on, so their neighbours' counts and shares take in part of that weight.", "The remaining notes are on the crystal's structure and ground state.", "r²SCAN can choose the wrong magnetic order, or give one to a crystal that really has none."], "caution": "The crystal's structure or ground state is in some doubt; see the notes after the results.", "structure": {"cell": {"a": 9.016, "b": 11.21, "c": 5.464}, "sites": [["K", "4c", 0, 0.1709, 0.25], ["Fe", "8e", 0.352, 0, 0], ["S", "4c", 0, 0.6157, 0.25], ["S", "8g", 0.2199, 0.8877, 0.25]], "relaxed_in": "r²SCAN", "starting_structure": "a measured one from the Crystallography Open Database"}, "values": {"filled_shells": {"K 3p": {"electrons_per_atom": 6.0, "centre_eV": -13.64, "lower_mark_eV": -13.7, "upper_mark_eV": -13.5}, "Fe 3d": {"electrons_per_atom": 6.4, "centre_eV": -3.13, "lower_mark_eV": -5.0, "upper_mark_eV": -0.7}, "S 3p": {"electrons_per_atom": 4.8, "centre_eV": -2.95, "lower_mark_eV": -5.2, "upper_mark_eV": -0.8}}, "shares_within_0.3_eV_of_the_valence_band_top_percent": {"Fe 3d": 68, "S 3p": 27, "the rest": 5}, "shares_within_0.3_eV_of_the_conduction_band_bottom_percent": {"Fe 3d": 76, "S 3p": 18, "the rest": 6}, "shares_of_the_highest_filled_state_percent": {"S 3p": 58, "Fe 3d": 38, "the rest": 4}, "shares_of_the_lowest_empty_state_percent": {"Fe 3d": 74, "S 3p": 19, "the rest": 7}}, "ground_state": {"method": "r²SCAN", "program": "our DFT code", "energy_above_hull_meV_per_atom": 0, "magnetic_order": "antiferromagnetic"}, "notes_on_the_results": {"notes": ["The highest energy at which K 3p holds most of the states is −13.55 eV, with no empty range between that and the next filled states.", "The remaining notes are on the crystal's structure and ground state.", "Without a U, the gap in r²SCAN of a compound with moments on an open d shell can be several times too narrow."]}, "run_times": {"this_property": ["Our DFT code, r²SCAN single point with density of states (24 atoms, 60 k-points, 320-point k-mesh for the density of states, spin-polarised): 84 s on 16 vCPUs (AMD EPYC)."]}}